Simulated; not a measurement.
{"formula": "Be2PH", "space_group": "Pm", "property": "elastic stiffness", "method": {"name": "r²SCAN, from the stresses under strains of about 1% with the atoms relaxed, at 0 K", "program": "dft", "known_error": "In our tests of r²SCAN on semiconductors and insulators without moments, the bulk modulus was typically 6% from the measured one (167 crystals), and the shear modulus 4%, mostly too high (57)."}, "notes": ["The constants are the independent ones, in Voigt's notation, with x along a and y in the plane of a and b.", "The first three moduli are a polycrystal's, as Hill's means of Reuss's and Voigt's bounds, and they give the sound speeds and the Debye temperature. The hydrostatic bulk modulus is a single crystal's, in the limit of zero pressure. The minimum conductivity is Cahill's estimate of what vibrations alone would carry in the same solid fully disordered, at high temperature, and isn't the crystal's.", "An elastically stable crystal can still have unstable vibrations.", "The remaining notes are on the crystal's structure and ground state.", "The gap in r²SCAN is typically 20 to 30% too narrow, by our tests."], "values": {"bulk_modulus_GPa": 76.8, "shear_modulus_GPa": 59.9, "young_modulus_GPa": 143, "poisson_ratio": 0.19, "elastically_stable": true, "elastic_constants_GPa": {"C11": 152, "C12": 50.3, "C13": 28.2, "C22": 215, "C23": 28.2, "C33": 137, "C44": 57.0, "C55": 41.0, "C66": 84.4, "C15": -14.7, "C25": 3.3, "C35": -10.6, "C46": 10.2}, "density_g_per_cm3": 1.88, "hydrostatic_bulk_modulus_GPa": 73.9, "bulk_modulus_bounds_GPa": [73.9, 79.8], "shear_modulus_bounds_GPa": [56.9, 63.0], "universal_anisotropy_index": 0.62, "bulk_over_shear_modulus": 1.28, "young_moduli_along_x_y_z_GPa": [132, 194, 128], "linear_compressibilities_along_x_y_z_per_TPa": [4.88, 2.68, 5.97], "longitudinal_sound_speed_km_per_s": 9.14, "transverse_sound_speed_km_per_s": 5.65, "mean_sound_speed_km_per_s": 6.23, "debye_temperature_K": 833, "minimum_lattice_thermal_conductivity_W_per_m_K": 2.3}, "structure": {"cell": {"a": 4.626, "b": 3.516, "c": 5.8, "beta": 110.17}, "sites": [["Be", "1a", 0, 0, 0], ["Be", "1a", 0.4352, 0, 0.7766], ["Be", "1b", 0.0713, 0.5, 0.3125], ["Be", "1b", 0.6108, 0.5, 0.3109], ["P", "1a", 0.3729, 0, 0.386], ["P", "1b", 0.6948, 0.5, 0.9682], ["H", "1a", 0.1427, 0, 0.8172], ["H", "1b", 0.9172, 0.5, 0.4914]], "relaxed_in": "r²SCAN", "starting_structure": "a calculated one from the Open Quantum Materials Database"}, "ground_state": {"method": "r²SCAN", "program": "dft", "energy_above_hull_meV_per_atom": 11, "magnetic_order": "none"}, "run_times": {"this_property": ["r²SCAN relaxation in a fixed cell for the elastic constants, 5 runs (8 atoms, 200 k-points): from 8 s (1 step) to 17 s (6 steps) on 4 vCPUs (Intel Xeon), summing to 72 s.", "r²SCAN relaxation in a fixed cell for the elastic constants, 4 runs (8 atoms, 200 k-points, 5 steps): 7 to 10 s each on 16 vCPUs (Intel Xeon), summing to 34 s.", "Together these used 14 vCPU-minutes."]}}